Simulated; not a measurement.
{"property": "migration barrier of a dopant or an impurity", "host": "La2O3", "host_structure": "hexagonal", "guest": "Pt", "defect": "interstitial Pt", "charge": 0, "unpaired_electrons": 0, "choice_of_charge": "A rough first look in r²SCAN tried the charges +2, +1 and 0. This one was taken as the lowest of those over part of the gap. It needn't be the stable one at a given Fermi level.", "definition": "The highest point of the lowest path that was found on which the guest can travel without end in at least one direction, counted from the defect's lowest form (a form is a relaxed local minimum), at a fixed charge and spin. As for diffusion in equilibrium, the path needn't pass through that form, though a guest that starts there has to get out of it first. The guest may take a host atom's site while that atom stays beside it (within 3.3 Å for the lowest form, unless the path has a lower one, and about 4.7 Å on the way, or 0.3 Å more in the larger cell). It leaves out the energy to form the defect, and any trapping at others.", "method": "Plane-wave PAW DFT in our DFT code, on the host's r²SCAN lattice, with the supercell fixed and all atoms free. Forms were relaxed from many starts and joined by climbing-image elastic bands, in r²SCAN at 420 eV, in 90 sites with one mean-value k-point. The search then went on from its low forms and hops in 240 sites with the Γ point. In all it took 137 relaxations and 101 bands in r²SCAN. r²SCAN's barrier is from single points on the deciding structures, at 520 eV with one mean-value k-point. HSE06's adds to each of those the change from r²SCAN to HSE06 in the 90-site cell, where both relaxed the forms and the bands. HSE06 had no search of its own. The barrier has no spin polarisation. Single points at 420 eV, with the searches' k-points, then tested the lowest form and the highest saddle against r²SCAN's triplet and, if that lay under 2.5 eV above, against a start with opposite spins. Warnings about magnetism can come from those. There is no zero-point, thermal, spin–orbit or added dispersion term.", "known_errors": "Against measured barriers of interstitials, r²SCAN missed 13 in covalent semiconductors, mostly silicon, by 0.11 eV on average (at worst 0.75 too low); 5 of H, Li and He in TiO₂, SnO₂ and In₂O₃ by 0.42 eV on average (at worst 1.15 too low); and 10 loosely measured ones, most in nitrides, by 0.43 eV on average (at worst 1.15 too low). HSE06 did about as well. None was of a halogen or in HfO₂, ZrO₂ or Al₂O₃, and a measured barrier can include trapping or be along a harder direction. The search can miss a lower form or path. A second one, with other random starts and twice the effort, moved 3 of 97 barriers by over 0.1 eV. VASP, on the same structures, came within 0.02 eV of 18 r²SCAN barriers of closed-shell defects in hosts with a gap, on average, and 0.11 at worst.", "migration_barrier_eV": {"r2SCAN": 1.1, "HSE06": 1.13}, "r2SCAN_barrier_is_for_travel": "within the (0 0 1) plane", "directions": {"about": "These are r²SCAN's as relaxed, and those by extent count from form A. Directions and planes are in the conventional cell, and stand for their equivalents, which together may span more dimensions than one path does. All but the lowest had a lighter search, and so are upper bounds.", "r2SCAN_barriers_by_extent_of_travel_eV": {"within the (0 0 1) plane": 1.1, "in all three dimensions": 1.95}}, "path": {"about": "Structures and energies here are r²SCAN's as relaxed, before the final single points, and energies count from form A. A letter stands for all of a form's copies by symmetry, and a hop may be taken either way. Up to five of the lowest forms are listed, with those on the path. Other atoms than those named may lie well off their sites.", "forms": {"A": {"r2SCAN_energy_eV": 0.0, "is": "Pt between the sites. Nearest to the guest are 2 O at 2.04 Å."}, "B": {"r2SCAN_energy_eV": 0.1, "is": "Pt 1.0 Å from a site of O, with a displaced O atom 1.9 Å from it. Nearest to the guest are 2 O at 1.94 to 2.07 Å."}, "C": {"r2SCAN_energy_eV": 0.27, "is": "Pt between the sites. Nearest to the guest are 2 O at 2.08 Å."}, "D": {"r2SCAN_energy_eV": 0.52, "is": "Pt between the sites. Nearest to the guest are 2 O at 2.03 Å."}, "E": {"r2SCAN_energy_eV": 0.7, "is": "Pt between the sites. Nearest to the guest are 2 O at 2.08 Å."}}, "hops": [{"hop": 1, "between": ["A", "D"], "largest_moves": "Pt by 1.4 Å and O by 1.0 Å", "r2SCAN_energies_along_it_eV": [0.0, 0.19, 1.1, 0.69, 0.52], "is_the_highest": true, "its_moments_or_occupations_change_on_the_way": true}], "a_sequence_of_hops_that_repeats": [1, 1], "at_the_highest_saddle": "Nearest to the guest are 3 O at 2.10 to 2.27 Å and 1 La at 2.59 Å."}, "r2SCAN_as_relaxed_by_sites_in_the_supercell_eV": {"90": 1.06, "240": 1.1, "90, for the larger cell's form and saddle": 1.06}, "structures": {"about": "The cells are the host's r²SCAN ones. The atoms are those within 4.5 Å of the guest, in Å from it, as r²SCAN relaxed them. The saddle needn't lie beside the lowest form.", "space_group": "P-3m1 (164)", "conventional_cell_ang": [[3.936, 0.0, 0.0], [-1.968, 3.408, 0.0], [0.0, 0.0, 6.124]], "supercell_ang": [[15.743, 0.0, 0.0], [-7.872, 13.634, 0.0], [0.0, 0.0, 18.372]], "lowest_form": ["Pt 0.00 0.00 0.00", "O 0.90 -0.52 -1.75", "O -0.90 0.52 1.76", "La 1.27 -0.74 2.21", "La -1.26 0.73 -2.22", "O -1.10 2.79 -0.98", "O -2.97 -0.45 -0.98", "O 2.97 0.44 0.96", "O 1.11 -2.80 0.96", "La -1.00 2.87 1.49", "La -2.99 -0.57 1.49", "La 2.99 0.56 -1.51", "La 1.01 -2.88 -1.51", "O 1.30 1.82 3.21", "O -0.93 -2.04 3.21", "O 0.94 2.03 -3.22", "O -1.29 -1.83 -3.22", "O 0.96 3.94 0.87", "O -2.94 -2.81 0.87", "O 2.94 2.80 -0.88", "O -0.95 -3.95 -0.88", "La 2.93 2.78 1.56", "La 0.95 3.93 -1.58", "La -0.94 -3.93 1.56", "La -2.93 -2.79 -1.58"], "highest_saddle": ["Pt 0.00 0.00 0.00", "O -0.86 -1.54 -1.14", "O 1.19 1.79 -0.69", "O 1.06 -0.30 1.98", "La 1.30 -0.48 -2.18", "La -1.00 -1.69 1.97", "La 1.20 2.08 1.78", "O -2.84 -0.48 0.98", "La -2.84 -0.38 -1.51", "O -0.83 3.05 1.00", "La -0.80 2.92 -1.46", "O -0.85 0.88 -3.20", "O 3.01 -1.48 -0.90", "O -2.83 1.88 -0.86", "O -1.20 0.91 3.31", "La -2.79 1.83 1.60", "La 3.06 -1.52 1.55", "O -0.89 -3.77 0.93", "La -0.86 -3.83 -1.52", "O 1.23 -2.77 -3.08", "O 1.06 -2.96 3.16", "O 3.18 0.79 -3.04"]}, "warnings_in_any_run_including_those_set_aside": {"cutoff_below_recommended": "The cutoff of 420 eV is below the recommended 500 eV.", "changed_orbitals": "An atom's p, d or f electrons moved to other orbitals or atoms between two SCF runs.", "neb_electronic_states": "The barrier may be based on energies from two different electronic states.", "neb_end_point": "The last end point is at least 0.111 eV higher than another geometry on the same side of the energy maximum, so the barrier from this end point is underestimated.", "barrier_in_doubt": "The path is highest at an end point, so it has no barrier, to the accuracy of force_tolerance.", "lost_moment": "An atom or the cell lost its initial magnetic moment."}, "run_times": ["a first look at one charge, with several r²SCAN relaxations side by side, in our DFT code (91 atoms): 566 s on 16 vCPUs (AMD EPYC).", "a stretch of the search, which is many r²SCAN relaxations and elastic bands, in our DFT code, 4 runs (91 to 241 atoms): 5,446 to 6,731 s each on 16 vCPUs (AMD EPYC).", "r²SCAN single point, in our DFT code, 2 runs (91 atoms): 23 to 74 s each on 16 vCPUs (AMD EPYC).", "r²SCAN single point, at the higher cutoff and on the finer mesh, in our DFT code, 3 runs (241 atoms): 165 to 205 s each on 16 vCPUs (AMD EPYC).", "relaxations in r²SCAN and then in HSE06, in our DFT code, 2 runs (91 atoms): 132 to 145 s each on 16 vCPUs (AMD EPYC).", "elastic bands in r²SCAN and then in HSE06, with their ends' relaxations, in our DFT code (91 atoms): 565 s on 16 vCPUs (AMD EPYC).", "HSE06 single point, in our DFT code (91 atoms): 98 s on 16 vCPUs (AMD EPYC).", "r²SCAN single points that test a closed shell against spin-polarised states, in our DFT code (241 atoms): 564 s on 16 vCPUs (AMD EPYC).", "r²SCAN and HSE06 single points that test a closed shell against spin-polarised states, in our DFT code, 2 runs (91 atoms): 336 to 414 s each on 16 vCPUs (AMD EPYC)."]}